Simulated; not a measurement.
{"formula": "MnCrTiO6", "space_group": "P4_2nm", "property": "Bader charges", "method": {"name": "r²SCAN+U (U = 1.7 eV on Mn, 1 eV on Cr and 1.4 eV on Ti), with Bader's analysis of the density", "program": "our DFT code", "known_error": "In our tests on over 100 crystals, our DFT code's and VASP's mean charges of an element differed by 0.01 e in the median, and by about 0.3 e at most, in perchlorates, where our DFT code's match a calculation with all the electrons."}, "notes": ["A Bader charge is not an oxidation state: in a salt it's usually smaller, and in an alloy it also counts how the atoms share the space.", "Our own script averages the atoms' charges, and gives any maximum of the density on a bond between two like atoms of a non-metal or metalloid to those atoms.", "The remaining notes are on the crystal's structure and ground state.", "In our tests on oxides, the gap in r²SCAN with a U missed measured ones by 0.5 eV on average, and was about as often too wide as too narrow.", "r²SCAN+U can choose the wrong magnetic order, or give one to a crystal that really has none."], "caution": "The crystal's structure or ground state is in some doubt; see the notes after the results.", "values": {"mean_charges_e": {"Mn": 2.06, "Cr": 2.11, "Ti": 2.42, "O": -1.1}, "mean_basin_volumes_Å3": {"Mn": 6.7, "Cr": 6.8, "Ti": 6.7, "O": 11.3}}, "structure": {"cell": {"a": 4.472, "c": 8.767}, "sites": [["Mn", "2a", 0, 0, 0], ["Cr", "2a", 0, 0, 0.3334], ["Ti", "2a", 0, 0, 0.6631], ["O", "4c", 0.1913, 0.1913, 0.1658], ["O", "4c", 0.1997, 0.1997, 0.8358], ["O", "4c", 0.2002, 0.2002, 0.4991]], "relaxed_in": "r²SCAN+U (U = 1.7 eV on Mn, 1 eV on Cr and 1.4 eV on Ti)", "starting_structure": "a calculated one from the Alexandria database"}, "ground_state": {"method": "r²SCAN+U", "program": "our DFT code", "energy_above_hull_meV_per_atom": 37, "magnetic_order": "ferromagnetic", "kind_of_order_is_decided_in_this_method": false}, "notes_on_the_results": {"notes": ["The remaining notes are on the crystal's structure and ground state.", "The magnetic order is undecided, since the lowest states are too close to rank with confidence.", "The gap depends on the order: in r²SCAN+U and on the same k-points, another state, with opposed spins and no net moment, has a gap that is 0.46 eV wider."]}, "run_times": {"this_property": ["Our DFT code, r²SCAN+U single point with Bader charges (18 atoms, 288 k-points, spin-polarised): 40 s on 16 vCPUs (AMD EPYC)."]}}